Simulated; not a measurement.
{"formula": "LaNiIO6", "space_group": "P312", "property": "lattice thermal conductivity", "of": {"temperature_K": 300}, "method": {"name": "the phonons' Boltzmann equation with three-phonon, four-phonon and isotope scattering but none by spins, and wave-like tunnelling between branches, on forces from r²SCAN", "program": "The DFT code, phono3py 4.13 and FourPhonon 1.3, with our own scripts for the force constants", "known_error": "In our test of r²SCAN near 300 K on 44 crystals that are bonded in three dimensions, it lay typically 13% above single crystals' measured values and 50% above polycrystals', and one in ten was off by a factor of 2. None of those was a metal or a magnet, or held hydrogen."}, "notes": ["The crystal is taken as perfectly ordered, and any mixing of its elements on one kind of site, as in a solid solution, would usually lower the conductivity, and greatly if their masses differ widely.", "The conductivity is a mean over directions, for the perfect lattice as it is at 0 K, whether or not that survives to this temperature.", "The force constants were fitted to the forces in 40 randomly displaced supercells, with Born charges found by perturbation theory with PBEsol+U, on the crystal as relaxed in that, with a U of 6.2 eV on Ni.", "The strongest bonds set the cubic forces' share, which says little of a loosely held atom.", "The carriers' medians are weighted by the heat that each mode carries, and that of the free path needn't be the product of the other two. These medians follow whichever modes still carry the heat, so more scattering can raise them.", "Branches are counted from the lowest at each wavevector.", "The phonons' mesh has 1,331 wavevectors, and a listed mode's share of the heat is that of all its equivalent wavevectors together. The modes nearest Γ also stand for the longer waves that the mesh misses, so their shares, and those of the lowest frequencies, depend on the mesh.", "Tunnelling between branches is in the conductivity, and is left out of the shares of the heat and of the medians.", "The heat capacity and the diffusivity too are the vibrations' alone.", "Wavevectors q are in the reciprocal axes of the conventional cell.", "The values leave out spin–orbit coupling.", "The remaining notes are on the crystal's structure and ground state.", "r²SCAN can choose the wrong magnetic order, or give one to a crystal that really has none."], "caution": "Some of these results are doubtful; see the notes after them.", "values": {"conductivity_W_per_m_K": 6.2, "conductivity_by_axis_W_per_m_K": {"a": 6.2, "b": 6.2, "c": 6.2}, "isotopically_pure_conductivity_W_per_m_K": 6.2, "conductivity_in_100_nm_grains_W_per_m_K": 4.4, "frequency_below_which_heat_is_carried_in_100_nm_grains_cm-1": {"50%": 75, "90%": 229}, "percent_of_heat_by_the_lowest_three_branches_in_100_nm_grains": 76, "lattice_thermal_diffusivity_mm2_per_s": 2.7, "isochoric_heat_capacity_MJ_per_m3_K": 2.34, "heat_carriers": {"median_free_path_nm": 31, "median_speed_km_per_s": 2.9, "median_lifetime_ps": 10, "percent_of_heat_capacity_that_carries_half_the_heat": 1.4}, "frequency_below_which_heat_is_carried_cm-1": {"50%": 67, "90%": 167}, "percent_of_heat_by_frequency_cm-1": {"0 to 50": 32, "50 to 100": 48, "100 to 150": 9, "150 to 200": 3, "200 to 250": 3, "250 to 300": 2, "over 300": 4}, "percent_of_heat_by_branch": {"1": 25, "2": 30, "3": 28, "4": 3, "5": 1, "6": 2, "7 to 27": 10}, "modes_that_carry_the_most_heat": [{"branch": 3, "at": "q = (1/11, 0, 0)", "equivalent_wavevectors": 6, "frequency_cm-1": 42, "speed_km_per_s": 6.0, "lifetime_ps": 40, "percent_of_heat": 6.8}, {"branch": 2, "at": "q = (1/11, 0, 1/11)", "equivalent_wavevectors": 12, "frequency_cm-1": 28, "speed_km_per_s": 3.4, "lifetime_ps": 42, "percent_of_heat": 3.8}, {"branch": 3, "at": "q = (1/11, 0, 1/11)", "equivalent_wavevectors": 12, "frequency_cm-1": 52, "speed_km_per_s": 5.7, "lifetime_ps": 14, "percent_of_heat": 3.5}, {"branch": 1, "at": "q = (1/11, 0, 1/11)", "equivalent_wavevectors": 12, "frequency_cm-1": 26, "speed_km_per_s": 3.4, "lifetime_ps": 35, "percent_of_heat": 3.1}, {"branch": 3, "at": "q = (0, 0, 1/11)", "equivalent_wavevectors": 2, "frequency_cm-1": 32, "speed_km_per_s": 5.4, "lifetime_ps": 66, "percent_of_heat": 2.8}, {"branch": 2, "at": "q = (1/11, 0, 0)", "equivalent_wavevectors": 6, "frequency_cm-1": 25, "speed_km_per_s": 3.6, "lifetime_ps": 32, "percent_of_heat": 2.0}, {"branch": 3, "at": "q = (1/11, 1/11, 0)", "equivalent_wavevectors": 6, "frequency_cm-1": 70, "speed_km_per_s": 5.7, "lifetime_ps": 14, "percent_of_heat": 1.6}, {"branch": 1, "at": "q = (1/11, 0, 0)", "equivalent_wavevectors": 6, "frequency_cm-1": 16, "speed_km_per_s": 2.3, "lifetime_ps": 62, "percent_of_heat": 1.5}], "heat_capacity_weighted_anharmonic_linewidth_percent_of_frequency": 1.4, "cubic_forces_at_classical_thermal_displacements_percent_of_harmonic": 14, "four_phonon_percent_of_heat_carrying_phonons_scattering": 4, "tunnelling_percent_of_conductivity": 3}, "structure": {"cell": {"a": 5.194, "c": 5.175}, "sites": [["La", "1a", 0, 0, 0], ["Ni", "1d", "1/3", "2/3", 0.5], ["I", "1f", "2/3", "1/3", 0.5], ["O", "6l", 0.3807, 0.024, 0.7078]], "relaxed_in": "r²SCAN", "starting_structure": "a calculated one from the Alexandria database"}, "ground_state": {"method": "r²SCAN", "program": "dft", "energy_above_hull_meV_per_atom": 0, "magnetic_order": "antiferromagnetic"}, "notes_on_the_results": {"notes": ["The forces are those of the antiferromagnetic state that was calculated, at 0 K. Its spins then have less symmetry than the crystal, so the fit averages the force constants over their domains, and misses the harmonic forces by 1.2%. Heat that the spins carry is left out, and so is their scattering of phonons. That scattering would lower the lattice's part, above all where the spins are disordered. In our test at 300 K, MnF₂, MnO and MnTe, and NiO and Fe₂O₃ with a U, came out at 0.7 to 1.4 times their measured conductivities, but Cr₂O₃ at 3.4 times.", "The conductivity would be 4% higher without four-phonon scattering, and 1% higher in the relaxation-time approximation.", "Our own correction for the longest sound waves, which phono3py's mesh samples poorly, gives 10% of the conductivity.", "The grains' walls are taken to scatter every phonon. The conductivity in grains includes 0.17 W/(m K) of tunnelling, which was calculated again with the walls' scattering added to the modes' widths.", "By the fitted force constants, the lowest optical mode at Γ is 121 cm⁻¹, moving the atoms mostly perpendicular to c, with 63% of its kinetic energy on La, 18% on O and 13% on I; and the lowest mode of the waves that double the cell, at L, is 40 cm⁻¹, moving the atoms mostly perpendicular to c, with 52% of its kinetic energy on La, 21% on O and 18% on I. Under 40 cm⁻¹ the fit can be off by tens of cm⁻¹, and can hide a weak instability. A mode can be low because its atoms are heavy, so these shares needn't show which atom is held most loosely.", "A separate calculation of its harmonic spectrum, by frozen waves, found no imaginary mode at its own wavevectors.", "The remaining notes are on the crystal's structure and ground state.", "Without a U, the gap in r²SCAN of a compound with moments on an open d shell can be several times too narrow."]}, "run_times": {"this_property": ["Drawing of randomly displaced supercells: 3 s on 4 vCPUs (AMD EPYC).", "r²SCAN single point, 44 runs (spin-polarised): from 28 s (144 atoms, 2 k-points) to 5.9 min (180 atoms, 4 k-points) on 16 vCPUs, summing to 64 min.", "PBEsol+U single point, 2 runs (36 atoms, spin-polarised): 20 s (30 k-points) and 40 s (80 k-points) on 16 vCPUs (Intel Xeon).", "PBEsol+U relaxation (36 atoms, 30 k-points, spin-polarised, 5 steps): 27 s on 16 vCPUs (Intel Xeon).", "PBEsol+U single point with band energies, 2 runs (36 atoms, 80 k-points, spin-polarised): 55 s (bands at 19 k-points) and 64 s (bands at 42 k-points) on 16 vCPUs.", "PBEsol+U DFPT permittivity and Born charges with their ground state (36 atoms, 36 k-points, further k-points of its own for the field's response, spin-polarised): 3.0 min on 16 vCPUs (Intel Xeon).", "phono3py and FourPhonon, phonon Boltzmann transport with three-phonon scattering and randomly sampled four-phonon processes, after a fit of force constants to given forces (9 atoms, 1,331 three-phonon q-points): 4.2 min on 16 vCPUs (AMD EPYC).", "Together these used 20 vCPU-hours."]}}